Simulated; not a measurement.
{"formula": "ScRh2Si3", "space_group": "I4/mmm", "property": "Bader charges", "method": {"name": "r²SCAN, with Bader's analysis of the density", "program": "our DFT code", "known_error": "In our tests on over 100 crystals, our DFT code's and VASP's mean charges of an element differed by 0.01 e in the median, and by about 0.3 e at most, in perchlorates, where our DFT code's match a calculation with all the electrons."}, "notes": ["Sites are numbered by element in the order of the structure's list, and are given only where an element's atoms differ by 0.05 e or more.", "A Bader charge is not an oxidation state: in a salt it's usually smaller, and in an alloy it also counts how the atoms share the space.", "Our own script averages the atoms' charges, and gives any maximum of the density on a bond between two like atoms of a non-metal or metalloid to those atoms.", "Electrons between the atoms, as in an electride, count as an atom's unless the density has a maximum there."], "structure": {"cell": {"a": 3.999, "c": 23.865}, "sites": [["Sc", "4e", 0, 0, 0.1472], ["Rh", "4d", 0, 0.5, 0.25], ["Rh", "4e", 0, 0, 0.4004], ["Si", "4e", 0, 0, 0.3036], ["Si", "8g", 0, 0.5, 0.0491]], "relaxed_in": "r²SCAN", "starting_structure": "a calculated one from the Alexandria database"}, "values": {"mean_charges_e": {"Sc": 1.68, "Rh": -1.57, "Si": 0.49}, "charges_of_unlike_sites_e": {"Rh1": -1.14, "Rh2": -2.01, "Si1": 0.66, "Si2": 0.41}, "mean_basin_volumes_Å3": {"Sc": 11.3, "Rh": 20.8, "Si": 14.2}}, "ground_state": {"method": "r²SCAN", "program": "our DFT code", "energy_above_hull_meV_per_atom": 75, "magnetic_order": "none"}, "run_times": {"this_property": ["Our DFT code, r²SCAN single point with Bader charges (12 atoms, 675 k-points): 70 s on 4 vCPUs (Intel Xeon)."]}}